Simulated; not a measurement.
{"formula": "RbSrLaBr6", "space_group": "P-31c", "property": "band gap", "method": {"name": "HSE06, without phonons or spin–orbit coupling, but for the values that name the coupling", "program": "dft"}, "notes": ["The change that spin–orbit coupling makes to the gap is from HSE06 made self-consistent with it."], "values": {"band_gap_eV": 5.73, "gap_type": "indirect", "valence_top_at": "Γ", "conduction_bottom_at": "M", "least_direct_gap_eV": 5.79, "least_direct_gap_at": "M", "band_gap_with_spin_orbit_eV": 5.62, "least_direct_gap_with_spin_orbit_eV": 5.71}, "structure": {"cell": {"a": 7.827, "c": 13.761}, "sites": [["Rb", "2b", 0, 0, 0], ["Sr", "2c", "1/3", "2/3", 0.25], ["La", "2d", "2/3", "1/3", 0.25], ["Br", "12i", 0.0088, 0.3749, 0.6282]], "relaxed_in": "r²SCAN+rVV10", "starting_structure": "a calculated one from the Alexandria database"}, "ground_state": {"method": "r²SCAN+rVV10", "program": "dft", "energy_above_hull_meV_per_atom": 79, "band_gap_eV": 4.53, "magnetic_order": "none"}, "notes_on_the_results": {"on_the_method": {"known_error": "In our tests on ten ionic halides to which it gave 4 to 6 eV, HSE06 was 1.1 to 2.6 eV narrower than the measured band gap."}}, "run_times": {"this_property": ["HSE06 single point with band energies (18 atoms, 12 k-points, bands at 2 k-points): 36 s on 16 vCPUs (Intel Xeon).", "r²SCAN+SOC single point with band energies (18 atoms, 12 k-points, with a search for the band edges over many further k-points): 29 s on 16 vCPUs (Intel Xeon).", "HSE06+SOC single point (18 atoms, 12 k-points): 1.8 min on 32 vCPUs (Intel Xeon).", "r²SCAN single point, 2 runs (18 atoms): 10 s (18 k-points) and 14 s (75 k-points) on 4 vCPUs (Intel Xeon).", "r²SCAN single point with band energies, 2 runs (18 atoms, 18 k-points): 9 s (bands at 40 k-points) and 10 s (bands at 31 k-points) on 16 vCPUs.", "Together these used 80 vCPU-minutes."]}}